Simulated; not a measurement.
{"formula": "Ca3LaPt4", "space_group": "P4/mmm", "property": "electric field gradients and quadrupole couplings", "method": {"name": "r²SCAN", "program": "dft", "known_error": "These runs use's own PAW data, which differ from the ground state's."}, "notes": ["The gradients are for atoms at rest. Vzz is the tensor's principal value of largest size. A coupling is the size of eQVzz/h, for the isotope's tabulated quadrupole moment Q (Stone, IAEA, INDC(NDS)-0833, 2021). A site's number counts its element's sites in the structure's order.", "Spin–orbit coupling is left out, which can move the gradients at and beside Pt. In our tests it moved some heavy elements' by next to nothing, and Bi's in Bi₂Se₃ by over half.", "We haven't compared a gradient at Pt with measurement, so the known error doesn't cover it."], "caution": "Some of these results are doubtful; see the notes after them.", "structure": {"cell": {"a": 4.984, "c": 7.004}, "sites": [["Ca", "1a", 0, 0, 0], ["Ca", "1b", 0, 0, 0.5], ["Ca", "1c", 0.5, 0.5, 0], ["La", "1d", 0.5, 0.5, 0.5], ["Pt", "4i", 0, 0.5, 0.2484]], "relaxed_in": "r²SCAN", "starting_structure": "a calculated one from the Alexandria database"}, "values": {"sites": {"Ca1": {"Vzz_1e21_V_per_m2": 0.08, "asymmetry": 0.0, "isotope": "43Ca", "quadrupole_coupling_size_MHz": 0.082, "highest_NQR_line_MHz": 0.018}, "Ca2": {"Vzz_1e21_V_per_m2": -0.51, "asymmetry": 0.0, "isotope": "43Ca", "quadrupole_coupling_size_MHz": 0.502, "highest_NQR_line_MHz": 0.108}, "Ca3": {"Vzz_1e21_V_per_m2": 0.84, "asymmetry": 0.0, "isotope": "43Ca", "quadrupole_coupling_size_MHz": 0.832, "highest_NQR_line_MHz": 0.178}, "La": {"Vzz_1e21_V_per_m2": 1.43, "asymmetry": 0.0, "isotope": "139La", "quadrupole_coupling_size_MHz": 7.15, "highest_NQR_line_MHz": 1.53}, "Pt": {"Vzz_1e21_V_per_m2": 5.56, "asymmetry": 0.95, "Vzz_axis": "at right angles to c"}}}, "ground_state": {"method": "r²SCAN", "program": "dft", "energy_above_hull_meV_per_atom": 38, "magnetic_order": "none"}, "notes_on_the_results": {"notes": ["By Löwdin's projections in the DFT code, Pt's d orbitals hold 9.17 electrons, and dxy + dx²−y² − (dxz + dyz)/2 − dz² is +0.04, with z along the axis of Vzz. These counts move charge from anions to cations, so they compare only between sites with like neighbours, and to about 0.03 electron. A positive imbalance makes Vzz more positive, but uneven p orbitals, which aren't counted, often outweigh it.", "The gradient at Pt is what is left of large parts that cancel.", "At Ca1, Ca2, Ca3 and La, a coarser mesh of k-points may change the gradient by up to a quarter, or by 0.04 × 10²¹ V/m² where it is small.", "Where the asymmetry is near 1, Vzz's sign and axis say little."]}, "run_times": {"this_property": ["r²SCAN single point with electric field gradients (8 atoms, 2,268 k-points): 85 s on 4 vCPUs (Intel Xeon).", "r²SCAN single point with electric field gradients on a coarser k-mesh as a check (8 atoms, 1,134 k-points): 45 s on 4 vCPUs (Intel Xeon).", "r²SCAN single point (8 atoms, 490 k-points): 18 s on 4 vCPUs (AMD EPYC).", "Together these used 9.9 vCPU-minutes."]}}